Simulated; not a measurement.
{"formula": "BaMg2FeH8", "space_group": "P-3m1", "property": "infrared spectrum", "method": {"name": "r²SCAN, from the harmonic vibrations at Γ and the Born charges", "program": "dft", "known_error": "In our tests of r²SCAN on 200 measured infrared and Raman lines of 41 crystals, half of the frequencies were within 1.6% and nine in ten within 7%, soft ones worst, but no intensity was compared with a measurement."}, "notes": ["By symmetry, the optical modes are 4A1g + 5Eg, seen in Raman spectra alone; 5A2u + 6Eu, seen in infrared spectra alone; and A1u + A2g, seen in neither.", "Only a few kinds of bond are examined in naming a mode's motion, so it may also stretch others.", "The lines are at their harmonic, transverse frequencies. Stability away from Γ wasn't calculated. Intensities are areas, averaged over directions and for a mole of the formula as it's written. A relative one has the largest as 100, and is null where symmetry forbids the line. Brackets give the direction of the field that is absorbed. Only the main shares of the kinetic energy are given.", "The remaining notes are on the crystal's structure and ground state.", "The gap in r²SCAN is typically 20 to 30% too narrow, by our tests."], "structure": {"cell": {"a": 4.533, "c": 6.911}, "sites": [["Ba", "1a", 0, 0, 0], ["Mg", "2d", "1/3", "2/3", 0.389], ["Fe", "1b", 0, 0, 0.5], ["H", "2d", "1/3", "2/3", 0.1125], ["H", "6i", 0.1598, 0.8402, 0.6353]], "relaxed_in": "r²SCAN", "starting_structure": "a calculated one from the Materials Project"}, "values": {"infrared_active_lines": 11, "strongest_line_cm-1": 707, "its_intensity_km_per_mol": 3764, "total_intensity_km_per_mol": 11326, "highest_polar_longitudinal_frequency_cm-1": 1837, "lines": [{"frequency_cm-1": 103, "symmetry": "Eu (⊥ c)", "relative_intensity": 2, "raman_active": false, "kinetic_energy": "Ba 45%, Fe 30%, Mg 23%"}, {"frequency_cm-1": 138, "symmetry": "A2u (∥ c)", "relative_intensity": 5, "raman_active": false, "kinetic_energy": "Ba 43%, Fe 43%"}, {"frequency_cm-1": 162, "symmetry": "A2g", "relative_intensity": null, "raman_active": false, "kinetic_energy": "H 100%", "motion": "turns FeH₆ groups"}, {"frequency_cm-1": 223, "symmetry": "Eu (⊥ c)", "relative_intensity": 35, "raman_active": false, "kinetic_energy": "Mg 57%, Fe 41%"}, {"frequency_cm-1": 243, "symmetry": "Eg", "relative_intensity": null, "raman_active": true, "kinetic_energy": "Mg 100%"}, {"frequency_cm-1": 255, "symmetry": "A1g", "relative_intensity": null, "raman_active": true, "kinetic_energy": "Mg 98%"}, {"frequency_cm-1": 295, "symmetry": "A2u (∥ c)", "relative_intensity": 6, "raman_active": false, "kinetic_energy": "Mg 68%, Fe 28%"}, {"frequency_cm-1": 481, "symmetry": "Eg", "relative_intensity": null, "raman_active": true, "kinetic_energy": "H 100%", "motion": "turns FeH₆ groups"}, {"frequency_cm-1": 707, "symmetry": "Eu (⊥ c)", "relative_intensity": 100, "raman_active": false, "kinetic_energy": "H 99%"}, {"frequency_cm-1": 738, "symmetry": "A1u", "relative_intensity": null, "raman_active": false, "kinetic_energy": "H 100%", "motion": "bends FeH₆ groups"}, {"frequency_cm-1": 826, "symmetry": "Eg", "relative_intensity": null, "raman_active": true, "kinetic_energy": "H 100%"}, {"frequency_cm-1": 875, "symmetry": "Eu (⊥ c)", "relative_intensity": 0, "raman_active": false, "kinetic_energy": "H 97%", "motion": "bends FeH₆ groups"}, {"frequency_cm-1": 888, "symmetry": "Eu (⊥ c)", "relative_intensity": 2, "raman_active": false, "kinetic_energy": "H 99%", "motion": "bends FeH₆ groups"}, {"frequency_cm-1": 959, "symmetry": "A2u (∥ c)", "relative_intensity": 0, "raman_active": false, "kinetic_energy": "H 96%", "motion": "bends FeH₆ groups"}, {"frequency_cm-1": 990, "symmetry": "Eg", "relative_intensity": null, "raman_active": true, "kinetic_energy": "H 100%", "motion": "bends FeH₆ groups"}, {"frequency_cm-1": 1032, "symmetry": "A1g", "relative_intensity": null, "raman_active": true, "kinetic_energy": "H 100%", "motion": "bends FeH₆ groups"}, {"frequency_cm-1": 1066, "symmetry": "A2u (∥ c)", "relative_intensity": 66, "raman_active": false, "kinetic_energy": "H 99%", "motion": "stretches Mg–H"}, {"frequency_cm-1": 1150, "symmetry": "A1g", "relative_intensity": null, "raman_active": true, "kinetic_energy": "H 98%", "motion": "stretches Mg–H"}, {"frequency_cm-1": 1713, "symmetry": "Eu (⊥ c)", "relative_intensity": 67, "raman_active": false, "kinetic_energy": "H 97%", "motion": "stretches Fe–H antisymmetrically"}, {"frequency_cm-1": 1817, "symmetry": "A2u (∥ c)", "relative_intensity": 17, "raman_active": false, "kinetic_energy": "H 97%", "motion": "stretches Fe–H antisymmetrically"}, {"frequency_cm-1": 1827, "symmetry": "Eg", "relative_intensity": null, "raman_active": true, "kinetic_energy": "H 100%", "motion": "stretches Fe–H antisymmetrically"}, {"frequency_cm-1": 1867, "symmetry": "A1g", "relative_intensity": null, "raman_active": true, "kinetic_energy": "H 100%", "motion": "stretches Fe–H symmetrically"}]}, "ground_state": {"method": "r²SCAN", "program": "dft", "energy_above_hull_meV_per_atom": 0, "magnetic_order": "none"}, "notes_on_the_results": {"notes": ["The Born charges, as means over directions and each element's atoms, are 2.46 for Ba, 1.94 for Mg, −2.52 for Fe and −0.48 for H. A line's dipole needn't follow from the mean Born charges, since their principal values run from 2.13 to 3.11 for Ba and from −1.09 to −0.01 for H."]}, "run_times": {"this_property": ["r²SCAN DFPT Γ-point phonons, permittivity and Born charges with their ground state (12 atoms, 144 k-points, further k-points of its own for the field's response): 18 s on 16 vCPUs (AMD EPYC)."]}}